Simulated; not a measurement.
{"formula": "Li3NiCoMnO6", "space_group": "C2", "property": "relaxed structure and ground state", "method": {"name": "AM05", "program": "VASP 6.6.1", "in_general": "The crystal is relaxed with density functional theory in VASP, a plane-wave PAW code, using AM05, a GGA functional, with spin. DFT starts from a learned potential's guess (PET-MAD or PET-OMat) where that lies near the starting structure, and from the starting structure too where the guess goes far. A few collinear magnetic orders are tried wherever a moment survives, and the relaxation keeps the starting symmetry unless such an order lowers it. All this is at 0 K, for perfectly ordered crystals, without zero-point energy, spin–orbit coupling, a Hubbard U or long-range dispersion forces. VASP gives the energies, forces and stresses, and our own optimiser moves the atoms and the cell, with the stress corrected for the finite cutoff.", "caveats": ["The real crystal has Ni, Co and Mn mixed on one site. This is an ordered model of it."]}, "caution": "Some of these results are doubtful; see the notes after them.", "values": {"volume_Å3_per_atom": 8.27, "density_g_per_cm3": 4.84, "band_gap_eV": 0.77, "least_direct_gap_eV": 0.8, "magnetic_order": "antiferromagnetic", "net_spin_moment_μB_per_formula_unit": 0.0, "largest_atomic_spin_moment_μB": 2.38}, "structure": {"cell": {"a": 4.921, "b": 8.557, "c": 4.991, "beta": 109.3}, "sites": [["Li", "2a", 0, 0, 0], ["Li", "2a", 0, 0.3295, 0], ["Li", "2a", 0, 0.6711, 0], ["Ni", "2b", 0, 0.165, 0.5], ["Co", "2b", 0, 0.8329, 0.5], ["Mn", "2b", 0, 0.5, 0.5], ["O", "4c", 0.2244, 0.6661, 0.7248], ["O", "4c", 0.25, 0.4903, 0.2777], ["O", "4c", 0.2475, 0.3416, 0.7202]], "relaxed_in": "AM05", "starting_structure": "a calculated one from the Materials Project", "before_relaxation": {"space_group": "C2", "cell": {"a": 5.041, "b": 8.854, "c": 5.12, "beta": 108.85}, "sites": [["Li", "2a", 0, 0, 0], ["Li", "2a", 0, 0.3322, 0], ["Li", "2a", 0, 0.6652, 0], ["Ni", "2b", 0, 0.1656, 0.5], ["Co", "2b", 0, 0.8304, 0.5], ["Mn", "2b", 0, 0.4996, 0.5], ["O", "4c", 0.2273, 0.658, 0.7309], ["O", "4c", 0.2406, 0.496, 0.2742], ["O", "4c", 0.2451, 0.3435, 0.7255]]}}, "notes_on_the_results": {"notes": ["Relaxed Li₃NiCoMnO₆: space group C2, 12 atoms in the primitive cell, 8.27 Å³ per atom, 4.84 g/cm³", "Neighbours: Li1, Li2 and Li3 have 6 O at 2.03 to 2.17 Å [LiO₆ octahedron, angles 83 to 97°]. Ni has 6 O (4 at 2.02 and 2 at 2.03 Å) [NiO₆ octahedron, angles 83 to 96°]. Co has 6 O (4 at 1.91 and 2 at 1.92 Å) [CoO₆ octahedron, angles 84 to 93°]. Mn has 6 O (4 at 1.91 and 2 at 1.92 Å) [MnO₆ octahedron, angles 84 to 93°]. O1, O2 and O3 have 1 Mn at 1.91 to 1.92 Å, 1 Co at 1.91 to 1.92 Å, 1 Ni at 2.02 to 2.03 Å and 3 Li at 2.03 to 2.17 Å. The shortest Li–Li distance is 2.81 Å, Ni–Mn 2.84 Å, Ni–Co 2.84 Å, Co–Mn 2.85 Å, Li–Co 2.85 Å, Li–Ni 2.87 Å and Li–Mn 2.87 Å.", "Elemental O couldn't be calculated in AM05, so there is no formation energy.", "Magnetism: undecided, since the lowest states are too close to rank with confidence. One has a net moment of 1.0 μB per formula unit, and the results here are for another, which is antiferromagnetic, with no net moment. Spins are opposed in half of the Mn–Ni pairs at 2.84 Å and in all at 2.87 Å. The spins form (110) layers 1.4 to 2.7 Å apart, two up and two down. The moments within atomic spheres, whose radii are about 0.4 of each atom's shortest bond and so grow with it, are Ni ±1.44; Mn ±2.38; O1 ±0.09 and ±0.07; O2 ±0.09 and ±0.07; O3 ±0.07 μB.", "This is the lowest state found from 18 collinear starts. On the structure relaxed from parallel spins, rougher runs with fewer k-points give the states these energies in meV per Ni or Mn atom, by the share of pairs that are opposed: 2/3 of Mn–Ni at 2.84 Å, half at 5.00 Å and all of Ni–Ni at 5.00 Å, −9.9; this order (2/3 of Mn–Ni at 2.84 Å, half at 5.00 Å and none of Ni–Ni at 5.00 Å), −9.6; 2/3 of Mn–Ni at 2.84 Å, none at 5.00 Å and all of Ni–Ni at 5.00 Å, −9.2; all of Mn–Ni at 2.84 Å, none at 5.00 Å and all of Ni–Ni at 5.00 Å, −7.0; Mn opposed to Ni (all of Mn–Ni at 2.84 Å, all at 5.00 Å and none of Ni–Ni at 5.00 Å), −6.5; parallel, 0. With each relaxed and with the full k-points, this state lies 15.7 meV per Ni or Mn atom below parallel spins. The order that is lowest in the list has no final run to set against this one, so the pattern of the opposed spins is in doubt. The gap depends on the order: in AM05 and on the same k-points, the other state, with a net moment of 1.0 μB per formula unit, has a gap that is 0.16 eV narrower. The list leaves out further states, from −9.0 up.", "This order strains the crystal by up to 0.4% and shifts atoms by up to 0.02 Å, which is averaged out in the structure above.", "Band gap (AM05): 0.77 eV, indirect. The least direct gap is 0.80 eV. That is in the zone of the magnetic cell, which is twice as large as the crystal's primitive cell and folds its bands."], "on_the_method": {"caveats": ["The order that is lowest in the list has no final run to set against this one, so the pattern of the opposed spins is in doubt."]}}, "run_times": {"this_calculation": ["VASP, AM05 single point, 15 runs (12 atoms): from 36 s (100 k-points, light settings) to 16 min (5×5×5 k-mesh, spin-polarised, light settings) on 16 vCPUs, summing to 43 min.", "VASP, AM05 single point, 14 runs (24 atoms, spin-polarised): from 82 s (48 k-points, light settings) to 7.4 min (60 k-points, light settings) on 32 vCPUs, summing to 40 min.", "The learned potential PET-OMat, finite-difference Hessian to precondition DFT's relaxation, 4 runs: from 10 s (12 atoms) to 13 s (24 atoms) on 4 vCPUs (AMD EPYC), summing to 47 s.", "VASP, AM05 relaxation, 2 runs (12 atoms, 96 k-points, spin-polarised, 4 steps): 3.3 to 4.2 min each on 16 vCPUs.", "VASP, AM05 relaxation, 2 runs (24 atoms, spin-polarised, 4 steps): 3.6 min (48 k-points) and 13 min (60 k-points) on 32 vCPUs.", "VASP, AM05 single point with band energies (24 atoms, 108 k-points, bands at 450 k-points, spin-polarised): 50 min on 32 vCPUs (AMD EPYC).", "Together these used 70 vCPU-hours."]}}